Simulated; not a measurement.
{"formula": "Zr3NiIr2ZnIn2", "space_group": "Amm2", "property": "plasma frequency and Fermi velocity", "method": {"name": "r²SCAN", "program": "The DFT code and BoltzTraP2 26.3.1", "known_error": "In our tests on 28 metals, its plasma frequencies missed the measured ones by 13% in the median and were mostly too high, most of all in the magnets Fe and FeSn, at 1.7 and 2.6 times the measured."}, "notes": ["BoltzTraP2 interpolated the bands from 552 irreducible k-points. The sums over the Fermi surface are at 300 K, without spin–orbit coupling. The plasma frequency is Drude's, unscreened. All electrons are taken to have one mean free path λ, which isn't calculated. Correlations that make electrons heavier are left out."], "values": {"plasma_frequency_eV": 2.76, "rms_fermi_velocity_1e5_m_per_s": 2.87, "resistivity_times_mean_free_path_1e-16_ohm_m2": 20.6, "lowest_plasma_frequency_eV": 1.77, "highest_plasma_frequency_eV": 3.96, "resistivity_times_mean_free_path_along_best_axis_1e-16_ohm_m2": 10.8, "resistivity_times_mean_free_path_along_worst_axis_1e-16_ohm_m2": 45.8}, "structure": {"cell": {"a": 3.347, "b": 12.825, "c": 7.479}, "sites": [["Zr", "2a", 0, 0, 0], ["Zr", "4d", 0, 0.1939, 0.3711], ["Ni", "2a", 0, 0, 0.5504], ["Ir", "4e", 0.5, 0.1666, 0.0813], ["Zn", "2b", 0.5, 0, 0.3132], ["In", "4e", 0.5, 0.1252, 0.7077]], "relaxed_in": "r²SCAN", "starting_structure": "a calculated one from the Open Quantum Materials Database"}, "ground_state": {"method": "r²SCAN", "program": "dft", "energy_above_hull_meV_per_atom": 2, "magnetic_order": "none"}, "notes_on_the_results": {"notes": ["The plasma frequency is 3.96 eV along a, 2.00 along c and 1.77 along b, with a root mean square of 2.76. On their own k-mesh, these sums have 0.63 states per eV and atom at the Fermi level.", "The resistivity times λ is 10.8 × 10⁻¹⁶ Ω m² along a, 31.8 along c and 45.8 along b, with a harmonic mean of 20.6."]}, "run_times": {"this_property": ["r²SCAN single point with band energies (9 atoms, 252 k-points, bands at 92 k-points): 56 s on 4 vCPUs (AMD EPYC).", "r²SCAN single point with band energies, 4 runs (9 atoms, 252 k-points): from 16 s (bands at 228 k-points) to 30 s (bands at 320 k-points) on 16 vCPUs (AMD EPYC), summing to 93 s.", "BoltzTraP2, band interpolation and Boltzmann transport, 3 runs (9 atoms, 5 bands): from 4 s (92 irreducible k-points) to 6 s (552 irreducible k-points) on 4 vCPUs, summing to 15 s.", "Together these used 30 vCPU-minutes."]}}